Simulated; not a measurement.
{"formula": "C14H14MnN10", "space_group": "P2_1/c", "property": "surface energy and band edges", "of": {"face": "(1 1 -1)", "terminations": ["N, with N (out of C6H3N3) at 0.90 Å, N (out of C2HN) at 1.77 Å, N (out of HN) at 2.81 Å, HN2 (out of CH3N3) at 3.17 Å, 2 Mn at 3.42 Å, CH2N3 (out of CH3N3) at 3.73 Å and HN at 4.05 Å beneath it as cut", "H (out of CH3N3), with CH2N (out of CH3N3) at 0.78 Å, H (out of HN) at 1.06 Å, CH at 1.27 Å, C at 1.46 Å, C2H3N at 1.74 Å, C2H (out of C2HN) at 2.05 Å, CH2 at 2.29 Å, N at 2.44 Å, C6H3N2 (out of C6H3N3) at 2.85 Å, C6H3N3 at 3.41 Å and CH2 at 3.97 Å beneath it as cut"]}, "method": {"name": "r²SCAN+rVV10 on a slab", "program": "dft"}, "notes": ["The cut isn't flat, but goes round some atoms.", "The cut breaks 2.8 Mn–N (2.19 to 2.25 Å) bonds per nm², for the two new faces together.", "The slab's two sides differ, so its energy and stress are their means, and any pair of numbers is in the order of the terminations.", "The slab is bare and stoichiometric. A learned potential (PET-OMat) chose its cut and starting positions, from which r²SCAN+rVV10 relaxed it, with its middle held.", "The remaining notes are on the crystal's structure and ground state.", "r²SCAN makes azides too stable beside N₂. So an azide can seem stable though the real one would release energy by giving off N₂.", "Without a U, the gap in r²SCAN+rVV10 of a compound with moments on an open d shell can be several times too narrow.", "r²SCAN+rVV10 can choose the wrong magnetic order, or give one to a crystal that really has none."], "caution": "Some of these results are doubtful; see the notes after them.", "values": {"mean_surface_energy_J_per_m2": null, "ionisation_energy_eV": null, "electron_affinity_eV": null}, "structure": {"cell": {"a": 12.045, "b": 8.466, "c": 7.835, "beta": 101.79}, "sites": [["Mn", "2a", 0, 0, 0], ["C", "4e", 0.1325, 0.1781, 0.5375], ["C", "4e", 0.2095, 0.0654, 0.6166], ["C", "4e", 0.2443, 0.1198, 0.1709], ["C", "4e", 0.3079, 0.1135, 0.7317], ["C", "4e", 0.3254, 0.2235, 0.2552], ["C", "4e", 0.3732, 0.6733, 0.2802], ["C", "4e", 0.388, 0.5026, 0.328], ["N", "4e", 0.0502, 0.5949, 0.758], ["N", "4e", 0.0806, 0.7126, 0.8313], ["N", "4e", 0.1115, 0.6722, 0.4112], ["N", "4e", 0.1475, 0.167, 0.0656], ["N", "4e", 0.4645, 0.055, 0.9534], ["H", "4e", 0.0555, 0.1421, 0.4486], ["H", "4e", 0.1905, 0.5583, 0.0916], ["H", "4e", 0.2548, -0.0069, 0.1875], ["H", "4e", 0.2943, 0.7158, 0.3134], ["H", "4e", 0.3649, 0.6901, 0.1399], ["H", "4e", 0.4015, 0.1803, 0.3406], ["H", "4e", 0.4442, 0.7423, 0.3498]], "relaxed_in": "r²SCAN+rVV10", "starting_structure": "a measured one from the Crystallography Open Database", "slab": {"atoms": 156, "thickness_A": 10.9, "surface_cell": {"a": 11.54, "b": 12.96, "gamma": 106.4}}}, "ground_state": {"method": "r²SCAN+rVV10", "program": "dft", "energy_above_hull_meV_per_atom": 280, "magnetic_order": "antiferromagnetic"}, "notes_on_the_results": {"notes": ["More than 3.5 Å below the face, neighbouring atoms move 0.6 Å against each other as the slab relaxes, so it may no longer be a piece of this crystal. So its figures are unreliable, and none is given as a value.", "The remaining notes are on the crystal's structure and ground state.", "Its volume ends 8% smaller than in the measured structure from which it began."], "on_the_method": {"known_error": "None applies, since it gives no value."}}, "run_times": {"this_property": ["The learned potential PET-OMat, first guess at the structure, which DFT may not use (78 atoms): 46 s on 4 vCPUs (AMD EPYC).", "The learned potential PET-OMat, screening and relaxations of candidate slabs, 5 runs: from 9 s (at most 96 atoms) to 26 min (at most 200 atoms, 8 faces) on 16 vCPUs (AMD EPYC), summing to 55 min.", "r²SCAN+rVV10 single point, 13 runs (spin-polarised): from 16 s (78 atoms, 6 k-points, cell with vacuum) to 13 min (234 atoms, 9 k-points, cell with vacuum) on 16 vCPUs, summing to 57 min.", "r²SCAN+rVV10 single point (234 atoms, 25 k-points, spin-polarised, cell with vacuum): 15 min on 32 vCPUs (Intel Xeon).", "r²SCAN+rVV10 relaxation in a fixed cell, 4 runs (spin-polarised, cell with vacuum): from 2.9 min (78 atoms, 9 k-points, 9 steps) to 8.6 min (156 atoms, 6 k-points, 21 steps) on 16 vCPUs, summing to 23 min.", "r²SCAN+rVV10 single point with band energies, 3 runs (spin-polarised): from 12 s (78 atoms, 12 k-points, bands at 1 k-point) to 8.2 min (156 atoms, 16 k-points, bands at 20 k-points, cell with vacuum) on 16 vCPUs, summing to 9.0 min.", "HSE06 single point with band energies (78 atoms, 12 k-points, bands at 4 k-points, spin-polarised): 2.5 min on 32 vCPUs (Intel Xeon).", "HSE06 single point (78 atoms, 6 k-points, spin-polarised, cell with vacuum): 2.9 min on 16 vCPUs (AMD EPYC).", "Together these used 49 vCPU-hours.", "These runs were for 4 cuts of its faces together."]}}